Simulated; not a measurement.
{"formula": "Pd2AuZn2", "space_group": "P4/mbm", "property": "relaxed structure and formation energy", "method": {"name": "r²SCAN", "program": "dft", "known_error": "On alloys and other crystals with few anions or none in our tests, it missed measured formation enthalpies by 0.05 eV per atom and volumes by 1.5% on average. Its competing phases and elements may have used any of our builds. Put on one zero, their energies agreed within 0.13 meV per atom in nine of ten, but about one magnetic run in fifty ended in another state."}, "notes": ["A learned potential took the relaxation's first steps, and DFT finished it. No distortion of lower symmetry was looked for, except any that an order of spins or orbitals brings, so the crystal may be unstable against one.", "The values with spin–orbit coupling rest on a further run, with no atom moved. All the others leave it out.", "The hull is built from a list of measured and predicted phases of these elements, in the same method. Most of those were relaxed by a learned potential and then loosely by DFT, which in a few left the potential's cell as it was.", "In our tests the cohesive energies of 22 transition metals missed by 0.4 eV per atom on average, and a compound carries its elements' errors in proportion.", "The states at the Fermi level are averaged over about 0.1 eV.", "The formation energy is relative to fcc Pd (ferromagnetic in r²SCAN, unlike the real metal; the moments lower that metal by about 10 meV per Pd atom), fcc Au and hcp Zn.", "Our list of phases has no other structure of this formula, so none was compared."], "structure": {"cell": {"a": 7.195, "c": 2.903}, "sites": [["Pd", "4g", 0.1535, 0.6535, 0], ["Au", "2b", 0, 0, 0.5], ["Zn", "4h", 0.3579, 0.8579, 0.5]], "relaxed_in": "r²SCAN", "before_relaxation": {"source": "a calculated one from the Alexandria database", "space_group": "P4/mbm", "cell": {"a": 7.299, "c": 2.921}, "sites": [["Pd", "4g", 0.1549, 0.6549, 0], ["Au", "2b", 0, 0, 0.5], ["Zn", "4h", 0.359, 0.859, 0.5]]}}, "values": {"formation_energy_eV_per_atom": -0.398, "energy_above_hull_meV_per_atom": 84, "cohesive_energy_eV_per_atom": 3.31, "band_gap_eV": 0.0, "states_at_fermi_level_per_eV_per_atom": 0.28, "unenhanced_sommerfeld_coefficient_mJ_per_K2_per_mol_of_atoms": 0.67, "density_g_per_cm3": 11.94, "volume_Å3_per_atom": 15.03, "magnetic_order": "none", "formation_energy_with_spin_orbit_eV_per_atom": -0.395, "band_gap_with_spin_orbit_eV": 0.0, "states_at_fermi_level_with_spin_orbit_per_eV_per_atom": 0.29, "dimensions_of_bonding": 3, "is_polar": false, "nearest_neighbours_Å": {"Pd–Zn": 2.54, "Au–Zn": 2.77}, "neighbours": {"Pd": "6 Zn (2 at 2.54 and 4 at 2.58 Å), 2 Pd at 2.90 Å and 4 Au at 3.09 Å", "Au": "4 Zn at 2.77 Å, 2 Au at 2.90 Å and 8 Pd at 3.09 Å", "Zn": "6 Pd (2 at 2.54 and 4 at 2.58 Å), 2 Au at 2.77 Å and 3 Zn (1 at 2.89 and 2 at 2.90 Å)"}, "lowest_mixture_of_other_formulas": [{"formula": "PdZn", "space_group": "P4/mmm", "share_of_atoms": 0.6, "formation_energy_eV_per_atom": -0.596, "structure_is_from": "the Materials Project"}, {"formula": "PdAu2Zn", "space_group": "P4/mmm", "share_of_atoms": 0.4, "formation_energy_eV_per_atom": -0.312, "structure_is_from": "Alexandria"}], "energy_above_that_mixture_meV_per_atom": 84}, "notes_on_the_results": {"notes": ["No lower state came from starting with parallel spins."]}, "run_times": {"relaxation_and_ground_state": ["The learned potential PET-MAD, first guess at the structure, which DFT may not use (10 atoms): 14 s on 4 vCPUs (AMD EPYC).", "r²SCAN single point, 5 runs (10 atoms): from 11 s (216 k-points, light settings) to 21 s (550 k-points) on 4 vCPUs (Intel Xeon), summing to 78 s.", "r²SCAN relaxation (10 atoms, 252 k-points, 6 steps): 24 s on 4 vCPUs (Intel Xeon).", "r²SCAN single point with band energies (10 atoms, 288 k-points, bands at 168 k-points): 11 s on 16 vCPUs (Intel Xeon).", "r²SCAN single point with density of states (10 atoms, 162 k-points, 1,296-point k-mesh for the density of states): 34 s on 4 vCPUs (Intel Xeon).", "r²SCAN+SOC single point with density of states (10 atoms, 162 k-points, 1,296-point k-mesh for the density of states): 35 s on 16 vCPUs (Intel Xeon).", "Together these used 22 vCPU-minutes."]}}